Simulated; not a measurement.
{"formula": "C2H5N2Cl", "space_group": "Cmc2_1", "property": "orbital make-up of the electronic states", "method": {"name": "r²SCAN+rVV10, with Löwdin's projections of the states", "program": "our DFT code", "known_error": "In our tests on 61 crystals, our DFT code and VASP agreed within 0.05 eV on a centre and 1 point on a share nine times in ten, but another choice of orbitals often changes a share by 10 to 60% of itself, and typically moves a centre by 0.1 eV, or by 0.3 for an early metal's d and 0.7 for a metal's p."}, "notes": ["Our DFT code projects the states on free atoms' orbitals, made orthogonal by Löwdin's method, and our own script averages over energy, so counts and shares are approximate.", "A shell's centre is the mean energy of the middle 80% of its filled states, over all its element's atoms, and its marks are the means around their 10% and 90% points. Its count includes its share of the bonds, so a formally empty shell has one too.", "What a shell has below the lowest energy that is counted, as in the 2s bands of N, O and F, is left out, so its count can be short.", "Energies are from the valence-band top, and states are counted down to −12 eV. A shell may have gaps between its marks, so its centre is a mean and needn't be a level. Weight in a distant band can pull a mark far out, and the centre too.", "The shares of the highest filled and the lowest empty state are means over any states that are degenerate with them. Those within 0.3 eV can differ, since a flatter band nearby can outweigh that state.", "The rest of the states lies in shells that aren't named, such as most elements' outer s, or in no orbital, as between the atoms.", "The remaining notes are on the crystal's structure and ground state.", "In a crystal of molecules, the gap in r²SCAN+rVV10 was typically 35 to 45% narrower than by G₀W₀ in our tests."], "values": {"filled_shells": {"C 2p": {"electrons_per_atom": 2.5, "centre_eV": -4.87, "lower_mark_eV": -8.1, "upper_mark_eV": -2.2}, "H 1s": {"electrons_per_atom": 0.5, "centre_eV": -6.06, "lower_mark_eV": -8.3, "upper_mark_eV": -3.0}, "N 2p": {"electrons_per_atom": 3.7, "centre_eV": -4.86, "lower_mark_eV": -8.2, "upper_mark_eV": -1.9}, "Cl 3p": {"electrons_per_atom": 5.7, "centre_eV": -0.32, "lower_mark_eV": -0.8, "upper_mark_eV": -0.1}}, "shares_within_0.3_eV_of_the_valence_band_top_percent": {"Cl 3p": 92, "N 2p": 6, "C 2p": 1, "H 1s": 1, "the rest": 1}, "shares_within_0.3_eV_of_the_conduction_band_bottom_percent": {"C 2p": 41, "N 2p": 37, "H 1s": 8, "Cl 3p": 1, "the rest": 12}, "shares_of_the_highest_filled_state_percent": {"Cl 3p": 94, "N 2p": 3, "C 2p": 2, "the rest": 1}, "shares_of_the_lowest_empty_state_percent": {"C 2p": 37, "N 2p": 34, "H 1s": 12, "the rest": 15}}, "structure": {"cell": {"a": 5.019, "b": 9.057, "c": 9.178}, "sites": [["C", "4a", 0, 0.0407, 0], ["C", "4a", 0, 0.1193, 0.4913], ["H", "4a", 0, 0.2988, 0.6378], ["H", "8b", 0.1695, 0.1481, 0.6944], ["H", "8b", 0.1788, 0.1547, 0.4335], ["N", "4a", 0, 0.1679, 0.0033], ["N", "4a", 0, 0.1844, 0.6393], ["Cl", "4a", 0, 0.4838, 0.2517]], "relaxed_in": "r²SCAN+rVV10", "starting_structure": "a measured one from the Crystallography Open Database"}, "ground_state": {"method": "r²SCAN+rVV10", "program": "our DFT code", "energy_above_hull_meV_per_atom": 218, "magnetic_order": "none"}, "notes_on_the_results": {"notes": ["The remaining notes are on the crystal's structure and ground state.", "Its volume ends 7% smaller than in the measured structure from which it began. The calculation leaves out thermal and zero-point expansion.", "The crystal's relaxation began in space group P2_1 with 20 atoms in the primitive cell, and ended within 0.03 Å of the higher symmetry of space group Cmc2_1."]}, "run_times": {"this_property": ["Our DFT code, r²SCAN+rVV10 single point with density of states (20 atoms, 108 k-points, 936-point k-mesh for the density of states): 31 s on 16 vCPUs (AMD EPYC)."]}}